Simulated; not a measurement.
{"property": "hyperfine couplings of a paramagnetic defect, as ESR and ENDOR would see them", "host": "rutile GeO₂", "formula": "GeO2", "defect": "vanadium (V, which isn't a vacancy) on a site of Ge", "symbol": "V_Ge", "charge": 0, "spin_S": "1/2", "method": "Every coupling is calculated by DFT, and not measured, in the plane-wave PAW program VASP 6.6.1 (a patched build), with the tensors as in Szász, Hornos, Marsman and Gali (Phys. Rev. B 88, 075202). Each is under its method's name: the screened hybrid HSE06; DD-PBE0, an unscreened hybrid with a share of 1/ε∞ = 0.249 of exact exchange (with ε∞ from r²SCAN in our DFT code); the meta-GGA r²SCAN; or the GGA PBEsol. With less exact exchange a trapped carrier tends to spread further. The cell has 144 sites, on r²SCAN's lattice from our DFT code, with the Γ point alone, a cutoff of 400 eV and the PAW files Ge_d_GW, O and V_pv. The starting structure and the spin came from an earlier search over sites, shapes and spins, in r²SCAN and HSE06 in our DFT code. HSE06 relaxed it at that spin, aiming at forces under 0.05 eV/Å. Each method was then made self-consistent at that one structure and spin, from HSE06's orbitals. The contact term includes VASP's perturbative term for the core's polarisation at O and V, which VASP finds with a GGA's potential in every method. It leaves out the frozen core's polarisation at Ge. The calculation is scalar-relativistic, with no spin–orbit coupling, and so has no g shift and no orbital term. It has no vibrations either. Nuclear spins, moments and abundances are from EasySpin's table, after Stone (IAEA INDC(NDS)-0658 and 0650). For V the quadrupole moment is from Stone's later table (INDC(NDS)-0833).", "lab_check": "For transition-metal guests' own nuclei, the method missed its check against 28 measured couplings: HSE06's median error in a coupling's size was 39%, with 8 within 30%. DD-PBE0's was 39%, r²SCAN's 51% and PBEsol's 48%. Even the 16 d³ and d⁵ ions of V to Fe, which have little orbital moment, were all too small in size in HSE06, by 30 to 57%. The 5 d⁷ and d⁸ ions of Co, Ni and Cu, whose orbital term is left out, were all too large, by 15 to 216%. For nuclei other than transition-metal guests' own, the method passed its check against 73 measured couplings of 45 centres: HSE06's median error in a coupling's size was 7%, with 65 within 30%. DD-PBE0's was 7%, r²SCAN's 10% and PBEsol's 19%. HSE06's median error in 16 measured quadrupole couplings' sizes was 8%, and 58 of 71 centres had the point group of their source's model. Signs weren't checked, and many of the measured values were read from abstracts or from others' tables. Another 8 measured centres have no finished calculation.", "known_error": "In tests in HSE06 on a few centres, the largest coupling of the atom with the most spin changed by up to 7% in a cell twice as large (5 centres, in SiC, AlN, Si₃N₄ and HfO₂), by up to 3% with a higher cutoff and finer grids (9 centres), and by under 1% when relaxed further (10). In the first two of those tests, weaker couplings changed by up to 11% and 6%. All of those were at the Γ point. For five more centres in smaller cells of InGaZnO₄, In₂O₃ and ZnO, three of them at a mean-value point, the higher cutoff and finer grids changed none by over 4%. In narrower gaps the spin reaches further, and the errors are larger: for Se⁺ in Si, in PBEsol, 512 sites on a mesh changed the nearest Si's coupling by about 20%, and a weaker one by over a factor of two. Each PAW file was tested on a few small radicals or free ions, against all-electron X2C in PySCF in the same functional, with the coupling's operator by our own code. Each isotope below has VASP's error in a for the worst test with s-like spin, and for the worst with pure p or d spin, whose a comes from polarisation alone, where there was such a test. Those errors are percentages of the all-electron HSE06 value, and a positive one lies on the side away from zero. With p or d spin, much of r²SCAN's and PBEsol's difference from HSE06 in a is this error in the core's treatment, so b and the atoms' spins compare the functionals more fairly. The field gradients weren't tested in that way. Quadrupole couplings of B, Zn, Ga, Ge and In may be somewhat off. Searching 47 defects again, with three times the random moves, found a state that was over 0.1 eV lower at 5 of their 154 stable charges (3%), all in oxides.", "definitions": "Couplings are for H = S·A·I, with the state's whole spin S, and include the sign of the isotope's magnetic moment. The isotropic part a is the contact term. The axial part b is half of the dipolar principal value of largest size, so an axial tensor has a + 2b along its axis and a − b across it. At g = 2, 28.0 MHz splits a line by 1 mT. Vzz is the electric field gradient's principal value of largest size, and η is |Vxx − Vyy|/|Vzz|. In the methods other than HSE06, b and Vzz are from the principal values whose axes lie nearest to HSE06's. An atom's spin is the net spin, in electrons, of all the space that is nearer to it than to any other atom, so a vacancy's is shared among its neighbours. The parts by angular momentum are those within its PAW sphere, which misses much of a diffuse orbital and can take in some of a neighbour's. Places are in Å from the defect's middle. They and the axes are in the Cartesian frame of the primitive cell below. A small v is a vacancy.", "notes": ["Spin lies in the d shell of V. Except in high-spin d⁵ and octahedral d³, the missing orbital term can change its couplings by up to a factor of three, or even their sign."], "structure_in_HSE06": {"in_words": "One V lies on a 6-fold site of Ge, with 6 O at 1.91 to 1.92 Å.", "atoms_as_element_x_y_z_spin": ["V 0.00 0.00 0.00 0.99", "O 0.86 0.86 1.47 0.00", "O 0.86 0.86 -1.47 0.00", "O -0.86 -0.86 1.47 0.00", "O -0.86 -0.86 -1.47 0.00", "O 1.35 -1.35 0.00 -0.01", "O -1.36 1.36 0.00 -0.01"]}, "spin_on_all_atoms_by_element": {"HSE06": {"Ge": 0.03, "O": -0.01, "V": 0.98}, "DD-PBE0": {"Ge": 0.03, "O": -0.01, "V": 0.98}, "r²SCAN": {"Ge": 0.04, "O": -0.02, "V": 0.98}, "PBEsol": {"Ge": 0.05, "O": 0.01, "V": 0.94}}, "isotopes": {"⁵¹V": {"I": "7/2", "γ/2π_MHz/T": 11.213, "Q_barn": -0.052, "natural_abundance_percent": 99.75, "tests_on_radicals": {"with pure d spin": {"all_electron_a_in_HSE06_MHz": -278, "VASP's_error_percent": {"HSE06": 1, "PBEsol": 5}}}}, "⁷³Ge": {"I": "9/2", "γ/2π_MHz/T": -1.49, "Q_barn": -0.19, "natural_abundance_percent": 7.73, "tests_on_radicals": {"with s-like spin": {"all_electron_a_in_HSE06_MHz": -209, "VASP's_error_percent": {"HSE06": -3, "r²SCAN": -4, "PBEsol": 0}}, "with pure p spin": {"all_electron_a_in_HSE06_MHz": -60.2, "VASP's_error_percent": {"HSE06": -12, "r²SCAN": -18, "PBEsol": 1}}, "VASP's_error_in_b_in_HSE06_percent": -1}}, "¹⁷O": {"I": "5/2", "γ/2π_MHz/T": -5.774, "Q_barn": -0.0256, "natural_abundance_percent": 0.038, "tests_on_radicals": {"with s-like spin": {"all_electron_a_in_HSE06_MHz": -275, "VASP's_error_percent": {"HSE06": 3, "r²SCAN": 15, "PBEsol": 6}}, "with pure p spin": {"all_electron_a_in_HSE06_MHz": -58.8, "VASP's_error_percent": {"HSE06": 5, "r²SCAN": 69, "PBEsol": 19}}, "VASP's_error_in_b_in_HSE06_percent": 2}}}, "about_the_shells": "No symmetry was imposed on the runs. The approximate point group has those of the crystal's operations that keep the nearby atoms within 0.07 Å (0.2 Å in a flexible network, if its bonds match), and the main spins and their couplings within 15%, in HSE06 or on a mesh if one was run. Spins and tensors are averaged over it, since the supercell and its k-point often have less symmetry than the defect. Where they split like nuclei by more than that, the group found is too low. A shell is the nuclei of one element that lie about as far from the defect's middle and whose principal values match within about 5% of the largest, by symmetry or by chance. Its values are their mean, and its place, neighbours and axis are those of one of them. Only the defect's own atoms, those with the most spin and the most strongly coupled are given, and none that lies nearly as close to the defect's image in the next cell. The values are for one frozen structure, whose spin can be gathered on fewer atoms than ESR finds. A real centre that hops or tunnels between like distortions shows their average, and one on another of the host's sites may differ.", "approximate_point_group": "D2h", "shells": [{"nucleus": "⁵¹V", "count": 1, "role": "the defect's own and the one with the most spin in HSE06", "place_Å": "0.00 0.00 0.00", "neighbours": "6 O at 1.91 to 1.92 Å", "spin_on_each_atom": {"HSE06": 0.985, "DD-PBE0": 0.983, "r²SCAN": 0.984, "PBEsol": 0.944}, "spin_in_its_sphere_in_HSE06": {"s": 0.007, "p": 0.01, "d": 0.977}, "isotropic_a_MHz": {"HSE06": -105, "DD-PBE0": -107, "PBEsol": -91.4}, "core's_part_of_a_in_HSE06_MHz": -257, "axial_b_MHz": {"HSE06": -109, "DD-PBE0": -109, "r²SCAN": -98.8, "PBEsol": -98.0}, "principal_values_in_HSE06_MHz": [-323, 29.8, -23.1], "axis_of_b_in_HSE06": "0.71 -0.71 0.00", "quadrupole_coupling_eQVzz/h_MHz": {"HSE06": -13.2, "DD-PBE0": -13.2, "r²SCAN": -11.8, "PBEsol": -11.0}, "η_in_HSE06": 0.27}, {"nucleus": "⁷³Ge", "count": 2, "place_Å": "0.00 0.00 2.89", "from_the_nearest_atom_with_the_most_spin_Å": 2.89, "neighbours": "6 O at 1.87 to 1.92 Å", "spin_on_each_atom": {"HSE06": 0.009, "DD-PBE0": 0.009, "r²SCAN": 0.011, "PBEsol": 0.014}, "spin_in_its_sphere_in_HSE06": {"s": 0.007, "p": 0.004}, "isotropic_a_MHz": {"HSE06": -25.9, "DD-PBE0": -26.0, "r²SCAN": -36.2, "PBEsol": -46.4}, "axial_b_MHz": {"HSE06": -0.51, "DD-PBE0": -0.51, "r²SCAN": -0.48, "PBEsol": -0.52}, "principal_values_in_HSE06_MHz": [-26.9, -25.5, -25.3], "axis_of_b_in_HSE06": "0.00 0.00 1.00", "quadrupole_coupling_eQVzz/h_MHz": {"HSE06": -19.0, "DD-PBE0": -19.0, "r²SCAN": -17.9, "PBEsol": -17.3}, "η_in_HSE06": 0.89}, {"nucleus": "¹⁷O", "count": 4, "place_Å": "-0.86 -0.86 1.47", "from_the_nearest_atom_with_the_most_spin_Å": 1.91, "neighbours": "2 Ge at 1.87 to 1.90 Å and 1 V at 1.91 Å", "spin_on_each_atom": {"HSE06": 0.0, "DD-PBE0": 0.0, "r²SCAN": -0.001, "PBEsol": 0.002}, "spin_in_its_sphere_in_HSE06": {"s": -0.001, "p": -0.015}, "isotropic_a_MHz": {"HSE06": 6.61, "DD-PBE0": 6.48, "r²SCAN": 4.35, "PBEsol": 5.71}, "core's_part_of_a_in_HSE06_MHz": -2.38, "axial_b_MHz": {"HSE06": 2.51, "DD-PBE0": 2.49, "r²SCAN": 3.15, "PBEsol": 2.6}, "principal_values_in_HSE06_MHz": [11.6, 6.25, 1.95], "quadrupole_coupling_eQVzz/h_MHz": {"HSE06": 5.12, "DD-PBE0": 5.11, "r²SCAN": 4.77, "PBEsol": 4.6}, "η_in_HSE06": 0.73}, {"nucleus": "¹⁷O", "count": 2, "place_Å": "-1.36 1.36 0.00", "from_the_nearest_atom_with_the_most_spin_Å": 1.92, "neighbours": "2 Ge at 1.88 Å and 1 V at 1.92 Å", "spin_on_each_atom": {"HSE06": -0.013, "DD-PBE0": -0.013, "r²SCAN": -0.016, "PBEsol": -0.012}, "spin_in_its_sphere_in_HSE06": {"s": -0.001, "p": -0.016}, "isotropic_a_MHz": {"HSE06": 4.48, "DD-PBE0": 4.41, "r²SCAN": 5.04, "PBEsol": 3.38}, "core's_part_of_a_in_HSE06_MHz": -2.62, "axial_b_MHz": {"HSE06": 0.8, "DD-PBE0": 0.79, "r²SCAN": 0.92, "PBEsol": 1.12}, "principal_values_in_HSE06_MHz": [6.09, 4.06, 3.3], "axis_of_b_in_HSE06": "0.71 0.71 0.00", "quadrupole_coupling_eQVzz/h_MHz": {"HSE06": 6.21, "DD-PBE0": 6.2, "r²SCAN": 5.9, "PBEsol": 5.73}, "η_in_HSE06": 0.23}, {"nucleus": "⁷³Ge", "count": 4, "place_Å": "2.20 2.21 1.44", "from_the_nearest_atom_with_the_most_spin_Å": 3.43, "neighbours": "6 O at 1.88 to 1.91 Å", "spin_on_each_atom": {"HSE06": 0.003, "DD-PBE0": 0.003, "r²SCAN": 0.003, "PBEsol": 0.004}, "spin_in_its_sphere_in_HSE06": {"s": 0.002, "p": 0.002}, "isotropic_a_MHz": {"HSE06": -5.07, "DD-PBE0": -5.07, "r²SCAN": -7.7, "PBEsol": -9.72}, "axial_b_MHz": {"HSE06": -0.25, "DD-PBE0": -0.25, "r²SCAN": -0.27, "PBEsol": -0.28}, "principal_values_in_HSE06_MHz": [-5.57, -4.83, -4.8], "axis_of_b_in_HSE06": "0.70 0.70 0.18", "quadrupole_coupling_eQVzz/h_MHz": {"HSE06": 16.3, "DD-PBE0": 16.3, "r²SCAN": 15.1, "PBEsol": 14.8}, "η_in_HSE06": 0.51}, {"nucleus": "¹⁷O", "count": 4, "place_Å": "-1.36 1.36 2.87", "from_the_nearest_atom_with_the_most_spin_Å": 3.45, "neighbours": "3 Ge at 1.87 to 1.92 Å", "spin_on_each_atom": {"HSE06": 0.002, "DD-PBE0": 0.002, "r²SCAN": 0.002, "PBEsol": 0.003}, "spin_in_its_sphere_in_HSE06": {"p": 0.002}, "isotropic_a_MHz": {"HSE06": -2.25, "DD-PBE0": -2.25, "r²SCAN": -3.0, "PBEsol": -3.89}, "core's_part_of_a_in_HSE06_MHz": 0.27, "axial_b_MHz": {"HSE06": -0.5, "DD-PBE0": -0.5, "r²SCAN": -0.56, "PBEsol": -0.65}, "principal_values_in_HSE06_MHz": [-3.24, -1.96, -1.54], "axis_of_b_in_HSE06": "0.68 -0.68 -0.26", "quadrupole_coupling_eQVzz/h_MHz": {"HSE06": 8.01, "DD-PBE0": 8.0, "r²SCAN": 7.83, "PBEsol": 7.78}, "η_in_HSE06": 0.06}, {"nucleus": "¹⁷O", "count": 4, "place_Å": "1.35 3.06 0.00", "from_the_nearest_atom_with_the_most_spin_Å": 3.34, "neighbours": "3 Ge at 1.88 to 1.91 Å", "spin_on_each_atom": {"HSE06": 0.001, "DD-PBE0": 0.001, "r²SCAN": 0.001, "PBEsol": 0.001}, "isotropic_a_MHz": {"HSE06": -0.52, "DD-PBE0": -0.52, "r²SCAN": -0.69, "PBEsol": -0.76}, "core's_part_of_a_in_HSE06_MHz": -0.01, "axial_b_MHz": {"HSE06": -0.27, "DD-PBE0": -0.27, "r²SCAN": -0.24, "PBEsol": -0.22}, "principal_values_in_HSE06_MHz": [-1.06, -0.42, -0.1], "axis_of_b_in_HSE06": "0.38 0.93 0.00", "quadrupole_coupling_eQVzz/h_MHz": {"HSE06": 8.02, "DD-PBE0": 8.0, "r²SCAN": 7.85, "PBEsol": 7.82}, "η_in_HSE06": 0.07}, {"nucleus": "⁷³Ge", "count": 4, "place_Å": "2.21 -2.21 1.44", "from_the_nearest_atom_with_the_most_spin_Å": 3.44, "neighbours": "6 O at 1.87 to 1.91 Å", "spin_on_each_atom": {"HSE06": 0.0, "DD-PBE0": 0.0, "r²SCAN": 0.0, "PBEsol": 0.0}, "isotropic_a_MHz": {"HSE06": -0.74, "DD-PBE0": -0.73, "r²SCAN": -0.91, "PBEsol": -0.64}, "axial_b_MHz": {"HSE06": -0.06, "DD-PBE0": -0.06, "r²SCAN": -0.06, "PBEsol": -0.06}, "principal_values_in_HSE06_MHz": [-0.87, -0.69, -0.68], "axis_of_b_in_HSE06": "0.66 -0.66 0.36", "quadrupole_coupling_eQVzz/h_MHz": {"HSE06": 17.6, "DD-PBE0": 17.6, "r²SCAN": 16.5, "PBEsol": 16.2}, "η_in_HSE06": 0.66}], "agreement_between_methods": {"about": "Each is against HSE06. The overlap is 1 − Σ|s − s′|/Σ(|s| + |s′|) over all atoms, and is 1 where their spins are the same. The counts and the mean are over the shells above that have a principal value of 5 MHz or more in HSE06, and the mean is of the changes' sizes, in the principal value whose axis lies nearest to that of HSE06's largest. DD-PBE0 has nearly HSE06's share of exact exchange in this host, so their agreement is little test.", "DD-PBE0": {"overlap_of_the_atoms'_spins": 1.0, "shells_with_the_same_sign_of_a": "5 of 5", "same_strongest_shell": true, "mean_change_in_the_largest_principal_value_percent": 1}, "r²SCAN": {"overlap_of_the_atoms'_spins": 0.99, "shells_with_the_same_sign_of_a": "5 of 5", "same_strongest_shell": true, "mean_change_in_the_largest_principal_value_percent": 24}, "PBEsol": {"overlap_of_the_atoms'_spins": 0.96, "shells_with_the_same_sign_of_a": "5 of 5", "same_strongest_shell": true, "mean_change_in_the_largest_principal_value_percent": 37}}, "host_crystal": {"space_group": "P4_2/mnm", "primitive_cell_Å": ["0.0000 0.0000 2.8701", "4.4116 0.0000 0.0000", "0.0000 4.4116 0.0000"], "supercell_matrix": [[3, 0, 2], [-3, 2, 0], [-3, 0, 2]], "nearest_image_Å": 12.3}, "run_times": ["a rough start in PBEsol or PBEsol+U, an HSE06 relaxation, and the couplings in HSE06 and then in the three other methods, in VASP (144 atoms): 4,742 s on 16 vCPUs (Intel Xeon)."]}